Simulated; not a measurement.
{"formula": "In2AsP", "space_group": "I-42d", "property": "band gap's change with temperature", "method": {"name": "the non-adiabatic theory of Allen, Heine and Cardona, with r²SCAN's electrons and harmonic phonons from displaced atoms in a supercell, and a learned potential's thermal expansion", "program": "VASP 6.6.1, with our DFT code for the Born charges, the electronic permittivity and the expansion's effect on the gap; UPET 0.3.1 for the learned potentials; phonopy 4.13.0 to test the phonons; and our own scripts for the force constants, the longest polar waves, Fröhlich's estimate and the expansion", "known_error": "In our tests on tetrahedral group IV, III–V and II–VI semiconductors, 12 slopes near 300 K were typically 12% off measurement, mostly too gentle, and 15 zero-point shifts 40% off (most against the values in Miglio et al., arXiv:2011.12765), mostly too large in size, but other crystals may err far more: in LiH the method missed nearly all of the gap's measured fall from 0 to 300 K."}, "notes": ["Each shift, and each change of the cell, is from the static crystal, whose atoms are at rest. A band edge's shift is positive upward in energy. The edges' wave vectors are the ground state's, and a real or warm crystal may order its valleys otherwise. Excitons, spin–orbit coupling and the phonons' anharmonicity are left out.", "The thermal expansion is by the quasi-harmonic approximation to first order, in the learned potential PET-OMAD, on a structure that the potential relaxed and DFT didn't. Its strains are put on the cell that is given, and DFT gives their effect on the gap.", "Such potentials' expansions are typically 10 to 20% off measurement, and sometimes far more, and they often err on which axis expands more.", "The phonons were calculated in one supercell, of 64 atoms and with one wave vector for its electrons, and interpolated to a mesh of 16×16×16, with a correction for longer polar waves.", "The interpolation has the atoms' dipoles but not their quadrupoles, which overstates the piezoelectric coupling to sound, and can steepen the gap's fall by a few hundredths of a meV/K.", "The vibrations are calculated without rVV10, in the cell that was relaxed with it.", "Fröhlich's binding, αħω, is what the field of the polar phonons alone would give a carrier at its band edge, and is only for comparison. Its mass is the square of the mean of √m over directions and over the edge's bands, a polar phonon's energy from the edge.", "The gap at 300 K is the ground state's gap plus the shift, so it has that gap's error."], "caution": "The crystal's structure or ground state is in some doubt; see the notes after the results.", "structure": {"cell": {"a": 5.984, "c": 11.958}, "sites": [["In", "8d", 0.2606, 0.25, 0.125], ["As", "4a", 0, 0, 0], ["P", "4b", 0, 0, 0.5]], "relaxed_in": "r²SCAN+rVV10", "starting_structure": "a calculated one from the Alexandria database"}, "values": {"slope_at_300_K_meV_per_K": -0.29, "zero_point_shift_meV": -53, "shift_at_300_K_meV": -111, "change_from_0_to_300_K_meV": -58, "band_gap_at_300_K_in_r²SCAN+rVV10_eV": 0.48, "by_vibrations_at_a_fixed_lattice": {"slope_at_300_K_meV_per_K": -0.21, "zero_point_shift_meV": -32, "shift_at_300_K_meV": -81}, "by_thermal_expansion": {"slope_at_300_K_meV_per_K": -0.07, "zero_point_shift_meV": -20, "shift_at_300_K_meV": -30}, "valence_edge_at_a_fixed_lattice": {"at": "Γ", "slope_at_300_K_meV_per_K": 0.13, "zero_point_shift_meV": 20, "shift_at_300_K_meV": 50}, "conduction_edge_at_a_fixed_lattice": {"at": "Γ", "slope_at_300_K_meV_per_K": -0.08, "zero_point_shift_meV": -12, "shift_at_300_K_meV": -31}, "frohlich_coupling": {"hole": 0.25, "electron": 0.079}, "frohlich_binding_meV": {"hole": 9, "electron": 3}, "frohlich_mass_m_e": {"hole": 0.44, "electron": 0.045}, "mean_electronic_permittivity": 11.0, "mean_static_permittivity": 13.9, "mean_polar_phonon_meV": 36, "mean_phonon_meV": 22, "rms_displacement_along_one_axis_pm": {"P": {"0 K": 4.9, "300 K": 9.6}, "As": {"0 K": 4.2, "300 K": 9.7}, "In": {"0 K": 4.1, "300 K": 10.4}}, "volume_change_in_a_learned_potential_percent": {"0 K": 0.36, "300 K": 0.54}, "axes_change_at_300_K_in_a_learned_potential_percent": {"a": 0.18, "c": 0.18}}, "ground_state": {"method": "r²SCAN+rVV10", "program": "our DFT code", "energy_above_hull_meV_per_atom": 2, "band_gap_eV": 0.59, "magnetic_order": "none"}, "notes_on_the_results": {"notes": ["A second learned potential, PET-MAD, gives its own expansion, likewise of a structure that it relaxed, which moves the gap by −20 meV at 0 K and −32 meV at 300 K, with a slope of −0.080 meV/K.", "Halving that mesh moves the shifts at 0 and 300 K by 5 and 2 meV, and the slope by 0.01 meV/K.", "In VASP's runs for the vibrations, the gap between the wave vectors of the ground state's edges is 0.61 eV before any shift.", "The remaining notes are on the crystal's structure and ground state.", "At its size, the gap in r²SCAN+rVV10 is typically 20 to 40% too narrow, by our tests, and can be under half the real one."]}, "run_times": {"this_property": ["Our DFT code, r²SCAN single point (8 atoms, 200 k-points): 11 s on 4 vCPUs (AMD EPYC).", "Our DFT code, r²SCAN DFPT permittivity and Born charges with their ground state (8 atoms, 200 k-points, further k-points of its own for the field's response): 31 s on 16 vCPUs (AMD EPYC).", "The learned potential PET-OMAD, relaxation, and quasi-harmonic phonons in supercells (8-atom unit cell): 2.1 min on 4 vCPUs (AMD EPYC).", "Our DFT code, r²SCAN+rVV10 single point, 7 runs (8 atoms, 200 k-points): 11 to 14 s each on 4 vCPUs (AMD EPYC), summing to 86 s.", "Our DFT code, r²SCAN+rVV10 single point with band energies, 7 runs (8 atoms, bands at 37 k-points): from 12 s (5×5×5 k-mesh) to 16 s (147 k-points) on 4 vCPUs (AMD EPYC), summing to 1.7 min.", "The learned potential PET-MAD, relaxation, and quasi-harmonic phonons in supercells (8-atom unit cell): 3.2 min on 4 vCPUs (AMD EPYC)."]}}